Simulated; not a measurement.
{"formula": "RuSi", "space_group": "P2_13", "property": "lattice thermal conductivity", "of": {"temperature_K": 600}, "method": {"name": "the phonons' Boltzmann equation with three-phonon, four-phonon and isotope scattering, and wave-like tunnelling between branches, on forces from r²SCAN", "program": "The DFT code, phono3py 4.13 and FourPhonon 1.3, with our own scripts for the force constants", "known_error": "In our test of r²SCAN near 300 K on 44 crystals that are bonded in three dimensions, it lay typically 13% above single crystals' measured values and 50% above polycrystals', and one in ten was off by a factor of 2."}, "notes": ["The conductivity is a mean over directions, for the perfect lattice as it is at 0 K, whether or not that survives to this temperature.", "The force constants were fitted to the forces in 108 randomly displaced supercells, with Born charges found by perturbation theory with r²SCAN.", "The strongest bonds set the cubic forces' share, which says little of a loosely held atom.", "The carriers' medians are weighted by the heat that each mode carries, and that of the free path needn't be the product of the other two. These medians follow whichever modes still carry the heat, so more scattering can raise them.", "Branches are counted from the lowest at each wavevector.", "The phonons' mesh has 1,331 wavevectors, and a listed mode's share of the heat is that of all its equivalent wavevectors together. The modes nearest Γ also stand for the longer waves that the mesh misses, so their shares, and those of the lowest frequencies, depend on the mesh.", "Tunnelling between branches is in the conductivity, and is left out of the shares of the heat and of the medians. Tunnelling isn't calculated again for any figure in grains, with one isotope or without four-phonon scattering.", "The grains' walls are taken to scatter every phonon.", "Wavevectors q are in the reciprocal axes of the conventional cell.", "The remaining notes are on the crystal's structure and ground state.", "In an intermetallic compound, boride, carbide or silicide of a transition metal, the gap in r²SCAN can be too wide as well as too narrow."], "values": {"conductivity_W_per_m_K": 7.6, "isotopically_pure_conductivity_W_per_m_K": 7.7, "conductivity_in_100_nm_grains_W_per_m_K": 5.4, "lattice_thermal_diffusivity_mm2_per_s": 2.5, "isochoric_heat_capacity_MJ_per_m3_K": 3.06, "heat_carriers": {"median_free_path_nm": 27, "median_speed_km_per_s": 3.5, "median_lifetime_ps": 6.9, "percent_of_heat_capacity_that_carries_half_the_heat": 1.1}, "frequency_below_which_heat_is_carried_cm-1": {"50%": 83, "90%": 211}, "percent_of_heat_by_frequency_cm-1": {"0 to 50": 24, "50 to 75": 21, "75 to 100": 16, "100 to 125": 13, "125 to 150": 5, "150 to 175": 3, "175 to 200": 5, "200 to 225": 5, "225 to 250": 5, "over 250": 3}, "percent_of_heat_by_branch": {"1": 25, "2": 26, "3": 27, "4": 3, "5": 3, "6": 2, "7 to 24": 15}, "modes_that_carry_the_most_heat": [{"branch": 3, "at": "q = (1/11, 0, 0)", "equivalent_wavevectors": 6, "frequency_cm-1": 40, "speed_km_per_s": 6.0, "lifetime_ps": 40, "percent_of_heat": 6.5}, {"branch": 3, "at": "q = (1/11, 1/11, 0)", "equivalent_wavevectors": 12, "frequency_cm-1": 62, "speed_km_per_s": 6.5, "lifetime_ps": 18, "percent_of_heat": 5.8}, {"branch": 2, "at": "q = (1/11, 0, 0)", "equivalent_wavevectors": 6, "frequency_cm-1": 27, "speed_km_per_s": 4.2, "lifetime_ps": 47, "percent_of_heat": 3.7}, {"branch": 1, "at": "q = (1/11, 0, 0)", "equivalent_wavevectors": 6, "frequency_cm-1": 27, "speed_km_per_s": 4.2, "lifetime_ps": 44, "percent_of_heat": 3.5}, {"branch": 2, "at": "q = (1/11, 1/11, 0)", "equivalent_wavevectors": 12, "frequency_cm-1": 39, "speed_km_per_s": 4.1, "lifetime_ps": 25, "percent_of_heat": 3.3}, {"branch": 3, "at": "q = (2/11, 1/11, 1/11)", "equivalent_wavevectors": 24, "frequency_cm-1": 103, "speed_km_per_s": 5.7, "lifetime_ps": 6.4, "percent_of_heat": 2.4}, {"branch": 3, "at": "q = (1/11, 1/11, 1/11)", "equivalent_wavevectors": 8, "frequency_cm-1": 77, "speed_km_per_s": 6.5, "lifetime_ps": 12, "percent_of_heat": 2.3}, {"branch": 1, "at": "q = (1/11, 1/11, 0)", "equivalent_wavevectors": 12, "frequency_cm-1": 28, "speed_km_per_s": 3.0, "lifetime_ps": 30, "percent_of_heat": 2.0}], "heat_capacity_weighted_anharmonic_linewidth_percent_of_frequency": 1.5, "cubic_forces_at_classical_thermal_displacements_percent_of_harmonic": 18, "four_phonon_percent_of_heat_carrying_phonons_scattering": 7, "tunnelling_percent_of_conductivity": 3}, "structure": {"cell": {"a": 4.705}, "sites": [["Ru", "4a", 0.1205, 0.1205, 0.1205], ["Si", "4a", 0.4123, 0.4123, 0.4123]], "relaxed_in": "r²SCAN", "starting_structure": "a calculated one from the Materials Project"}, "ground_state": {"method": "r²SCAN", "program": "dft", "energy_above_hull_meV_per_atom": 0, "magnetic_order": "none"}, "notes_on_the_results": {"notes": ["The conductivity would be 8% higher without four-phonon scattering, and unchanged in the relaxation-time approximation.", "Our own correction for the longest sound waves, which phono3py's mesh samples poorly, gives 11% of the conductivity.", "A separate calculation of its harmonic spectrum, by frozen waves, found no imaginary mode at its own wavevectors."]}, "run_times": {"this_property": ["Drawing of randomly displaced supercells: 1 s on 4 vCPUs (AMD EPYC).", "r²SCAN single point, 34 runs: from 10 s (40 atoms, 16 k-points) to 37 s (40 atoms, 25 k-points) on 16 vCPUs, summing to 13 min.", "r²SCAN single point, 78 runs: from 10 s (24 atoms, 18 k-points) to 62 s (40 atoms, 12 k-points) on 4 vCPUs, summing to 38 min.", "r²SCAN DFPT permittivity and Born charges with their ground state (8 atoms, 432 k-points, 432-point k-mesh for the field's response in a reduced basis): 73 s on 16 vCPUs (AMD EPYC).", "phono3py and FourPhonon, phonon Boltzmann transport with three-phonon scattering and randomly sampled four-phonon processes, after a fit of force constants to given forces (8 atoms, 1,331 three-phonon q-points): 86 s on 16 vCPUs (AMD EPYC).", "Together these used 6.6 vCPU-hours."]}}